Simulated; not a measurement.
{"step": "Rh(C2H4)2(Cp)* → Rh(C2H4)2* + (Cp)*", "abbreviations": {"Cp": "cyclopentadienyl, C5H5"}, "face": "MnP-type RhSi(011)", "about": "Part of a network of reactions for the thermal atomic layer deposition of RhSi on itself. The slab was cut from the crystal at rev-vdW-DF2's lattice (a = 5.570, b = 3.107, c = 6.393 Å), and is 7.0 Å thick, with its lowest 50% of atoms held and Si outermost. In rev-vdW-DF2 it had the lowest surface energy of 38 endings of 9 low-index faces that aren't polar, each in its smallest cell, at chemical potentials midway between those of the film's equilibria with its two neighbouring solids. In rev-vdW-DF2's tests of this slab with Cl, CO and an adatom, a finer k-mesh than the energies' moved an energy of adsorption by up to 0.02 eV (1.2%), and more held layers by 0.05 eV (3.8%), where the percentages are of those energies' mean size. The film is taken to be this form of the crystal, though it may grow in another, or be amorphous.", "method": "Plane-wave PAW DFT in our DFT code. rev-vdW-DF2 made the structures and vibrations, from starts that learned potentials proposed, and r²SCAN+rVV10, optB88-vdW and RPBE are single points on those structures. optB88-vdW is close kin to rev-vdW-DF2, so their agreement shows little, and RPBE has no dispersion, so it binds large fragments too weakly. A star marks what is adsorbed. Each fragment is alone in its cell on a clean face, where a film that grows is crowded and rough. Energies are electronic, with no zero-point energy unless they say so. The slab is Rh48Si48, with its lowest 48 atoms held, in a cell of 1.58 nm² by 25 Å, with a dipole correction. Its k-mesh is 2×2 shifted for structures and 2×2 shifted for energies, which are extrapolated from a Gaussian smearing of 0.2 eV. Each energy had a search for lower electronic states. rev-vdW-DF2's also tested for a magnet, and the other methods have spin only where it found one. Wavenumbers are with the slab held still, so by the reduced mass the stretch of a bond to one of its atoms is too low, by up to about half where that atom is much the lighter. Reactants and products are each at their lowest found, and apart, from runs that aren't among those timed here. For a metal complex that any cycle doses, a whole silane, H2, O2, O3 and N2O, that is only among the forms in which it lands from the gas. Free molecules and solids were relaxed in rev-vdW-DF2 too, in cells and meshes of their own, and each method has one cutoff for them and the slab. Atoms count as bonded within 1.22 times the sum of their covalent radii plus 0.1 Å, and hollows of different stacking aren't told apart.", "search": "The learned potential PET-MAD began 32 scans, and refined the lowest, which it also tried at 24 other places. Another learned potential climbed from 32 copies of the lowest tops. DFT tried 2 of the lowest paths, and a lower one may exist. Moves between sites and conformers are taken to be faster than the step. One calculator jumped between all these structures, which is the likely cause of any warning on its trajectory's energy.", "known_errors": ["Against 15 barriers of small molecules on Ru, Rh, Ir and NiAl, derived from measurements (three are those of functionals that match molecular beams, one of them RPBE), the mean absolute error was 0.41 eV (46% of the mean size) in rev-vdW-DF2, 0.50 (55%) in r²SCAN+rVV10, 0.35 (39%) in optB88-vdW and 0.16 (18%) in RPBE. On average rev-vdW-DF2 put the 7 from the gas 0.56 eV (77%) too low, the 5 splittings on the surface 0.29 eV (31%) too low and the 3 recombinations 0.28 eV (22%) too high. In rev-vdW-DF2, 29 differences between them of over 0.2 eV (0.87 on average) were 58% off, and 86% had the right sign. So rev-vdW-DF2 missed our pass mark (0.2 eV and 25%, with differences under 50% off and 85% right in sign). RPBE met it. Trends between faces are barely tested. No measured case had a halogen, a precursor or a large ligand, or was on Mo or a silicide.", "In all 26 whole reactions that were checked against tabulated enthalpies (of metal halides, carbonyls and RuO₄), all four methods put the way from the gaseous precursor to the film too far uphill, by a mean 1.6 to 1.9 eV a molecule (47% to 57% of the mean size). Their spread doesn't show this error, and how it's shared among the steps is unknown.", "A random 162 steps were searched again on PET-MAD alone, about three times as hard and from another seed. In rev-vdW-DF2 its top was over 0.1 eV lower (about 14% of a typical barrier) in 24, and that much higher in 11. Only 10 of the lower ones were converged saddles that lead to the products, and those were at most 0.5 eV lower.", "As a test of the program alone, VASP made r²SCAN+rVV10 single points on the same structures for 1099 steps of smaller fragments without spin. Its barriers differed from our DFT code's by a mean 0.004 eV (0.6% of their mean size), and by at most 0.03."], "outcome": "The top is a saddle that was converged on DFT's forces, with a negative curvature along its mode. DFT relaxations from its two sides gave the structures before and after it. Those could stop at 0.05 eV/Å, so either may be a shelf and no true minimum. It's the highest point of a path of several stages, not all of which DFT followed. The saddle's mode hardly changes the reacting Rh–C distance, so it's mainly another motion, such as a turn, a slide or an approach to the slab.", "top_above_the_reactants_eV": {"rev-vdW-DF2": 0.61, "r²SCAN+rVV10": 0.65, "optB88-vdW": 0.54, "RPBE": 0.79, "range": "0.25 eV, 39% of their mean size (0.11 eV without RPBE)"}, "top_above_the_free_molecule_eV": {"rev-vdW-DF2": -0.35, "r²SCAN+rVV10": -0.47, "optB88-vdW": -0.54, "RPBE": 1.16, "range": "1.70 eV, 270% of their mean size (0.19 eV without RPBE)", "signs": "differ, but only by RPBE's"}, "reaction_energy_eV": {"rev-vdW-DF2": -1.7, "r²SCAN+rVV10": -1.79, "optB88-vdW": -1.65, "RPBE": -1.22, "range": "0.57 eV, 36% of their mean size (0.14 eV without RPBE)", "signs": "agree"}, "rates": {"about": "By transition-state theory, at kT/h over the highest in free energy of the top and the two sides, with no tunnelling, diffusion or count of equivalent paths. Where two fragments meet, a constant is per site, and is to be multiplied by both coverages. The adsorbate's atoms vibrate harmonically on a rigid slab, with imaginary modes and those under 50 cm⁻¹ raised to that, which understates the entropy of what is loosely bound.", "°C": [200, 300, 400], "forward": {"rev-vdW-DF2_zero_point_change_to_the_top_eV": -0.07, "rev-vdW-DF2_prefactor_over_the_top_at_300_°C_per_s": "1.3e+13", "log10_rate_constant_per_s": {"rev-vdW-DF2": [7.3, 8.4, 9.2], "r²SCAN+rVV10": [6.9, 8.0, 8.9], "optB88-vdW": [8.1, 9.0, 9.7], "RPBE": [5.4, 6.8, 7.8], "range": [2.7, 2.2, 1.9], "range_without_RPBE": [1.2, 1.0, 0.8]}}, "backward": {"rev-vdW-DF2_zero_point_change_to_the_top_eV": -0.02, "rev-vdW-DF2_prefactor_over_the_top_at_300_°C_per_s": "1.7e+13", "log10_rate_constant_per_s": {"rev-vdW-DF2": [-11.2, -6.9, -3.9], "r²SCAN+rVV10": [-12.6, -8.1, -4.9], "optB88-vdW": [-9.9, -5.8, -2.9], "RPBE": [-8.0, -4.3, -1.6], "range": [4.6, 3.8, 3.3], "range_without_RPBE": [2.7, 2.3, 2.0]}}, "from_the_gas": {"about": "Of an ideal gas that is trapped at every collision, and then either leaves or takes this step, on 15 sites a nm².", "collisions_per_site_and_s_at_10_Pa": [5400.0, 4900.0, 4500.0], "log10_chance_per_collision": {"rev-vdW-DF2": [-1.3, -1.8, -2.1], "r²SCAN+rVV10": [-0.3, -0.8, -1.2], "optB88-vdW": [-0.1, -0.4, -0.8], "RPBE": [-17.4, -15.0, -13.4], "range": [17.3, 14.6, 12.6], "range_without_RPBE": [1.2, 1.4, 1.3]}}}, "in_rev-vdW-DF2": {"apart": {"Rh(C2H4)2(Cp)*": "Rh to 1 Si", "Rh(C2H4)2*": "Rh to 4 Rh and 2 Si", "(Cp)*": "C to 1 Si"}, "along_the_path": {"before": {"eV_against_the_top_on_the_structures_mesh": -0.43, "parting_Rh1–C16_Å": 2.23, "bonded": "Rh to 1 Si"}, "top": {"eV_against_the_top_on_the_structures_mesh": 0.0, "parting_Rh1–C16_Å": 2.14, "bonded": "Rh to 1 Rh and 1 Si"}, "after": {"eV_against_the_top_on_the_structures_mesh": -1.32, "parting_Rh1–C16_Å": 3.05, "bonded": "Rh to 2 Rh and 2 Si; C to 1 Si"}}, "at_the_top": {"bonds_to_the_slab_Å": {"Rh1–Si(s)": [2.4], "Rh1–Rh(s)": [3.13]}, "own_bonds_Å": {"Rh1–C2": 2.16, "Rh1–C5": 2.17, "C2–C5": 1.41, "Rh1–C8": 2.42, "C8–C11": 1.36, "Rh1–C16": 2.14, "C14–C16": 1.42, "Rh1–C18": 2.27, "C16–C18": 1.45, "C18–C20": 1.45, "C14–C22": 1.45, "C20–C22": 1.38}, "bader_charge_e": 0.0, "bader_charges_e": {"Rh1": 0.18, "C2": -0.1, "C5": -0.09, "C8": -0.09, "C11": -0.1, "C14": -0.09, "C16": -0.09, "C18": -0.09, "C20": -0.04, "C22": -0.03}, "work_function_eV": {"clean": 4.84, "with_it": 4.09}, "d_band_centre_of_the_bonded_atoms_when_clean_eV": -2.08, "largest_move_of_a_slab_atom_Å": 0.16, "wavenumbers_cm-1": "23i 40 48 53 79 91 110 115 139 163 170 180 208 228 234 283 329 368 454 485 562 578 701 718 768 785 792 796 803 836 863 890 894 905 916 944 955 970 977 1013 1025 1041 1104 1179 1185 1202 1241 1282 1309 1330 1371 1397 1407 1468 1475 1536 3011 3017 3018 3035 3066 3087 3104 3105 3116 3120 3122 3138 3151", "structure_Å": "Rh1 0.00 0.00 2.27; C2 -1.98 0.52 2.96; H3 -2.77 0.08 2.36; H4 -2.02 0.28 4.03; C5 -1.34 1.70 2.53; H6 -1.66 2.16 1.59; H7 -0.89 2.39 3.24; C8 -0.59 -2.15 3.21; H9 -0.45 -1.93 4.27; H10 -1.62 -2.30 2.88; C11 0.45 -2.52 2.42; H12 1.48 -2.56 2.79; H13 0.27 -2.97 1.44; C14 2.53 0.18 2.67; H15 3.19 0.19 1.80; C16 1.61 1.20 3.02; H17 1.59 2.21 2.60; C18 0.94 0.73 4.21; H19 0.24 1.32 4.80; C20 1.68 -0.40 4.72; H21 1.46 -0.93 5.65; C22 2.63 -0.74 3.79; H23 3.32 -1.59 3.83; Rh(s) 0.30 -1.33 -0.54; Si(s) 0.53 1.00 0.16"}}, "notes": ["Rh(C2H4)2(Cp)* is taken as it lands from the gas, with no full bond from its Rh to the slab. A form with one may be much lower, and may be the one in which it lands on another face.", "In RPBE the reactant lies above the free molecule at this structure, so that method's rates here mean little."], "run_times": ["a search for a fragment's poses with the learned potential PET-MAD (119 atoms): 1,437 s on 16 vCPUs (AMD EPYC).", "a search for a step's saddles with the learned potential PET-MAD (119 atoms): 2,579 s on 16 vCPUs (AMD EPYC).", "rev-vdW-DF2 search for a saddle and its ends in our DFT code, with the learned potential PET-MAD choosing the steps, 2 runs (119 atoms): 2,591 to 5,439 s each on 16 vCPUs (AMD EPYC).", "rev-vdW-DF2 relaxation of a slab in our DFT code (96 atoms): 34 s on 16 vCPUs (AMD EPYC).", "rev-vdW-DF2 single point on a slab in our DFT code, with a search for lower electronic states, 3 runs (96 to 119 atoms): 30 to 891 s each on 16 vCPUs (AMD EPYC, Intel Xeon).", "r²SCAN+rVV10 single point on a slab in our DFT code, with a search for lower electronic states, 2 runs (96 to 119 atoms): 138 to 197 s each on 16 vCPUs (AMD EPYC).", "optB88-vdW single point on a slab in our DFT code, with a search for lower electronic states, 2 runs (96 to 119 atoms): 26 to 38 s each on 16 vCPUs (AMD EPYC).", "RPBE single point on a slab in our DFT code, with a search for lower electronic states, 2 runs (96 to 119 atoms): 19 to 41 s each on 16 vCPUs (AMD EPYC, Intel Xeon).", "searches for saddles and their ends with a learned potential, and not DFT (119 atoms): 31 s on one shared H100.", "rev-vdW-DF2 force constants of an adsorbate by finite differences in our DFT code, 4 runs (119 atoms): 905 to 3,515 s each on 16 vCPUs (AMD EPYC, Intel Xeon)."]}